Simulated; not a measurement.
{"series": "HfO2 with 2 Ti on cation sites, in a cell of 32 formula units, as a (001) film", "what_changes": "the strain", "about": "These values are gathered from the members' own records, and the series may have further members that aren't given here. A pair of members is compared in the methods that have both. The methods disagree on it if two put it in opposite orders, each by more than any stated margin, and it's otherwise too close to tell if one is within that margin. Signs are counted likewise. A percentage is null where the mean size is within the margin. Agreement between methods doesn't show that they're right.", "quantities": [{"quantity": "the monoclinic (P2₁/c) phase's energy over that of the polar phase in the film's named orientation, in meV per formula unit", "methods_and_checks": ["DFT, from structures that the learned potential PET-MAD proposed. Each semilocal functional has its own relaxations, and any other method is a single point on those of r²SCAN+rVV10. A film is a bulk cell, strained from its own composition's stress-free polar phase. This phase takes its lowest orientation on that plane in r²SCAN+rVV10, while the polar one that it's set against isn't turned. The other methods mostly keep that orientation, which needn't be their lowest. The nearest checks against measurements follow, for r²SCAN+rVV10. The tetragonal phase's energy over the monoclinic's at 0 K, against the heats of that change in hot HfO2 and ZrO2: 28% too high on 2 values (mark 30%); the change is 98% off. This missed our marks. Whether the dopants with which one lab found a high remanent polarisation (Y, La, Sr, Ba, Nd, Sm and Er) favour polar over monoclinic HfO2, at 6.25%, more than those with a low one (Al, Ga, In, Mg, Co and Ni): 42 of 42 pairs go the right way. This met our marks. The order within either group wasn't tested. Which way HfO2's phases move with more Y, Sr, Ba, Mg or Ce, against experiment: 5 of 6 go the right way. This met our marks. The wrong one is Mg's."], "members": [{"member": "-3%", "r²SCAN+rVV10": -44.0, "r²SCAN": -60.3, "PBEsol": -58.5, "LDA": -47.4, "HSE06": -65.3}, {"member": "-2%", "r²SCAN+rVV10": -41.5, "r²SCAN": -57.1, "PBEsol": -56.5, "LDA": -45.6, "HSE06": -62.3}, {"member": "-1%", "r²SCAN+rVV10": -41.0, "r²SCAN": -55.7, "PBEsol": -56.5, "LDA": -46.2, "HSE06": -61.0}, {"member": "0%", "r²SCAN+rVV10": -42.0, "r²SCAN": -55.3, "PBEsol": -57.9, "LDA": -48.7, "HSE06": -60.9}, {"member": "1%", "r²SCAN+rVV10": -43.2, "r²SCAN": -54.0, "PBEsol": -59.7, "LDA": -52.2, "HSE06": -60.0}, {"member": "2%", "r²SCAN+rVV10": -76.6, "r²SCAN": -92.4, "PBEsol": -92.4, "LDA": -84.7, "HSE06": -91.3}, {"member": "3%", "note": "No value, as the polar phase distorted past our own limits for counting it as that phase, or changed its variant."}], "agreement": {"margin": 2.0, "all methods": {"on_each_member's_sign": {"agree": 6, "disagree": 0}, "on_each_pair's_order": {"agree": 5, "disagree": 2, "too_close_to_tell": 8}}, "r²SCAN against r²SCAN+rVV10": {"on_each_member's_sign": {"agree": 6, "disagree": 0}, "on_each_pair's_order": {"agree": 7, "disagree": 0, "too_close_to_tell": 8}, "mean_difference": -14.4, "mean_absolute_difference_as_percent_of_the_mean_size": 30.0, "mean_absolute_difference_in_changes_between_members_as_percent_of_their_mean_size": 19.2}, "PBEsol against r²SCAN+rVV10": {"on_each_member's_sign": {"agree": 6, "disagree": 0}, "on_each_pair's_order": {"agree": 6, "disagree": 0, "too_close_to_tell": 9}, "mean_difference": -15.5, "mean_absolute_difference_as_percent_of_the_mean_size": 32.3, "mean_absolute_difference_in_changes_between_members_as_percent_of_their_mean_size": 7.0}, "LDA against r²SCAN+rVV10": {"on_each_member's_sign": {"agree": 6, "disagree": 0}, "on_each_pair's_order": {"agree": 6, "disagree": 0, "too_close_to_tell": 9}, "mean_difference": -6.08, "mean_absolute_difference_as_percent_of_the_mean_size": 12.7, "mean_absolute_difference_in_changes_between_members_as_percent_of_their_mean_size": 22.2}, "HSE06 against r²SCAN+rVV10": {"on_each_member's_sign": {"agree": 6, "disagree": 0}, "on_each_pair's_order": {"agree": 7, "disagree": 0, "too_close_to_tell": 8}, "mean_difference": -18.8, "mean_absolute_difference_as_percent_of_the_mean_size": 39.0, "mean_absolute_difference_in_changes_between_members_as_percent_of_their_mean_size": 24.7}}}, {"quantity": "the tetragonal (P4₂/nmc) phase's energy over that of the polar phase in the film's named orientation, in meV per formula unit", "methods_and_checks": ["DFT, from structures that the learned potential PET-MAD proposed. Each semilocal functional has its own relaxations, and any other method is a single point on those of r²SCAN+rVV10. A film is a bulk cell, strained from its own composition's stress-free polar phase. This phase takes its lowest orientation on that plane in r²SCAN+rVV10, while the polar one that it's set against isn't turned. The other methods mostly keep that orientation, which needn't be their lowest. The nearest checks against measurements follow, for r²SCAN+rVV10. The tetragonal phase's energy over the monoclinic's at 0 K, against the heats of that change in hot HfO2 and ZrO2: 28% too high on 2 values (mark 30%); the change is 98% off. This missed our marks. Whether the dopants with which one lab found a high remanent polarisation (Y, La, Sr, Ba, Nd, Sm and Er) favour polar over monoclinic HfO2, at 6.25%, more than those with a low one (Al, Ga, In, Mg, Co and Ni): 42 of 42 pairs go the right way. This met our marks. The order within either group wasn't tested. Which way HfO2's phases move with more Y, Sr, Ba, Mg or Ce, against experiment: 5 of 6 go the right way. This met our marks. The wrong one is Mg's."], "members": [{"member": "-3%", "note": "Its own record lists a doubt. The cell that is listed as tetragonal is so only on average. It has distorted with the cell's own period, and only 60% of the Hf and Zr that could have eight bonds keep them. An undistorted tetragonal phase would lie higher.", "r²SCAN+rVV10": 26.3, "r²SCAN": 20.6, "PBEsol": 22.0, "LDA": 25.9, "HSE06": 5.1}, {"member": "-2%", "note": "Its own record lists a doubt. The cell that is listed as tetragonal is so only on average. It has distorted with the cell's own period, and only 30% of the Hf and Zr that could have eight bonds keep them. An undistorted tetragonal phase would lie higher.", "r²SCAN+rVV10": 45.2, "r²SCAN": 40.0, "PBEsol": 38.9, "LDA": 43.5, "HSE06": 24.2}, {"member": "-1%", "note": "Its own record lists a doubt. The cell that is listed as tetragonal is so only on average. It has distorted with the cell's own period, and only 33% of the Hf and Zr that could have eight bonds keep them. An undistorted tetragonal phase would lie higher.", "r²SCAN+rVV10": 61.4, "r²SCAN": 56.8, "PBEsol": 54.0, "LDA": 55.7, "HSE06": 49.1}, {"member": "0%", "note": "Its own record lists a doubt. The cell that is listed as tetragonal is so only on average. It has distorted with the cell's own period, and only 40% of the Hf and Zr that could have eight bonds keep them. An undistorted tetragonal phase would lie higher.", "r²SCAN+rVV10": 58.9, "r²SCAN": 53.5, "PBEsol": 53.2, "LDA": 56.7, "HSE06": 48.4}, {"member": "1%", "note": "No value, as the tetragonal phase relaxed to a structure nearer to the monoclinic phase."}, {"member": "2%", "note": "No value, as the tetragonal phase relaxed to a structure nearer to the monoclinic phase."}, {"member": "3%", "note": "No value, as the polar phase distorted past our own limits for counting it as that phase, or changed its variant."}], "agreement": {"margin": 2.0, "all methods": {"on_each_member's_sign": {"agree": 4, "disagree": 0}, "on_each_pair's_order": {"agree": 5, "disagree": 0, "too_close_to_tell": 1}}, "r²SCAN against r²SCAN+rVV10": {"on_each_member's_sign": {"agree": 4, "disagree": 0}, "on_each_pair's_order": {"agree": 6, "disagree": 0}, "mean_difference": -5.23, "mean_absolute_difference_as_percent_of_the_mean_size": 10.9, "mean_absolute_difference_in_changes_between_members_as_percent_of_their_mean_size": 2.9}, "PBEsol against r²SCAN+rVV10": {"on_each_member's_sign": {"agree": 4, "disagree": 0}, "on_each_pair's_order": {"agree": 5, "disagree": 0, "too_close_to_tell": 1}, "mean_difference": -5.92, "mean_absolute_difference_as_percent_of_the_mean_size": 12.4, "mean_absolute_difference_in_changes_between_members_as_percent_of_their_mean_size": 8.3}, "LDA against r²SCAN+rVV10": {"on_each_member's_sign": {"agree": 4, "disagree": 0}, "on_each_pair's_order": {"agree": 5, "disagree": 0, "too_close_to_tell": 1}, "mean_difference": -2.5, "mean_absolute_difference_as_percent_of_the_mean_size": 5.2, "mean_absolute_difference_in_changes_between_members_as_percent_of_their_mean_size": 13.8}, "HSE06 against r²SCAN+rVV10": {"on_each_member's_sign": {"agree": 4, "disagree": 0}, "on_each_pair's_order": {"agree": 5, "disagree": 0, "too_close_to_tell": 1}, "mean_difference": -16.2, "mean_absolute_difference_as_percent_of_the_mean_size": 33.9, "mean_absolute_difference_in_changes_between_members_as_percent_of_their_mean_size": 34.3}}}, {"quantity": "the best-oriented polar phase's energy over that of the polar phase in the film's named orientation, in meV per formula unit", "methods_and_checks": ["DFT, from structures that the learned potential PET-MAD proposed. Each semilocal functional has its own relaxations, and any other method is a single point on those of r²SCAN+rVV10. A film is a bulk cell, strained from its own composition's stress-free polar phase. This phase takes its lowest orientation on that plane in r²SCAN+rVV10, while the polar one that it's set against isn't turned. The other methods mostly keep that orientation, which needn't be their lowest. The nearest checks against measurements follow, for r²SCAN+rVV10. The tetragonal phase's energy over the monoclinic's at 0 K, against the heats of that change in hot HfO2 and ZrO2: 28% too high on 2 values (mark 30%); the change is 98% off. This missed our marks. Whether the dopants with which one lab found a high remanent polarisation (Y, La, Sr, Ba, Nd, Sm and Er) favour polar over monoclinic HfO2, at 6.25%, more than those with a low one (Al, Ga, In, Mg, Co and Ni): 42 of 42 pairs go the right way. This met our marks. The order within either group wasn't tested. Which way HfO2's phases move with more Y, Sr, Ba, Mg or Ce, against experiment: 5 of 6 go the right way. This met our marks. The wrong one is Mg's."], "members": [{"member": "-3%", "r²SCAN+rVV10": -64.3, "r²SCAN": -60.0, "PBEsol": -61.1, "LDA": -65.4, "HSE06": -74.1}, {"member": "-2%", "r²SCAN+rVV10": -21.4, "r²SCAN": -18.5, "PBEsol": -20.6, "LDA": -22.8, "HSE06": -32.4}, {"member": "-1%", "r²SCAN+rVV10": 0.0, "r²SCAN": 0.0, "PBEsol": 0.0, "LDA": 0.0, "HSE06": 0.0}, {"member": "0%", "r²SCAN+rVV10": 0.0, "r²SCAN": 0.0, "PBEsol": 0.0, "LDA": 0.0, "HSE06": 0.0}, {"member": "1%", "r²SCAN+rVV10": -5.0, "r²SCAN": -4.8, "PBEsol": -4.6, "LDA": -4.6, "HSE06": -2.2}, {"member": "2%", "r²SCAN+rVV10": -13.0, "r²SCAN": -13.0, "PBEsol": -11.7, "LDA": -11.9, "HSE06": -9.8}, {"member": "3%", "note": "No value, as the polar phase distorted past our own limits for counting it as that phase, or changed its variant."}], "agreement": {"margin": 2.0, "all methods": {"on_each_member's_sign": {"agree": 4, "disagree": 0, "too_close_to_tell": 2}, "on_each_pair's_order": {"agree": 14, "disagree": 0, "too_close_to_tell": 1}}, "r²SCAN against r²SCAN+rVV10": {"on_each_member's_sign": {"agree": 4, "disagree": 0, "too_close_to_tell": 2}, "on_each_pair's_order": {"agree": 14, "disagree": 0, "too_close_to_tell": 1}, "mean_difference": 1.23, "mean_absolute_difference_as_percent_of_the_mean_size": 7.1, "mean_absolute_difference_in_changes_between_members_as_percent_of_their_mean_size": 7.7}, "PBEsol against r²SCAN+rVV10": {"on_each_member's_sign": {"agree": 4, "disagree": 0, "too_close_to_tell": 2}, "on_each_pair's_order": {"agree": 14, "disagree": 0, "too_close_to_tell": 1}, "mean_difference": 0.95, "mean_absolute_difference_as_percent_of_the_mean_size": 5.5, "mean_absolute_difference_in_changes_between_members_as_percent_of_their_mean_size": 5.2}, "LDA against r²SCAN+rVV10": {"on_each_member's_sign": {"agree": 4, "disagree": 0, "too_close_to_tell": 2}, "on_each_pair's_order": {"agree": 14, "disagree": 0, "too_close_to_tell": 1}, "mean_difference": -0.167, "mean_absolute_difference_as_percent_of_the_mean_size": 3.9, "mean_absolute_difference_in_changes_between_members_as_percent_of_their_mean_size": 4.3}, "HSE06 against r²SCAN+rVV10": {"on_each_member's_sign": {"agree": 4, "disagree": 0, "too_close_to_tell": 2}, "on_each_pair's_order": {"agree": 14, "disagree": 0, "too_close_to_tell": 1}, "mean_difference": -2.47, "mean_absolute_difference_as_percent_of_the_mean_size": 25.8, "mean_absolute_difference_in_changes_between_members_as_percent_of_their_mean_size": 27.6}}}, {"quantity": "the polar phase's gap, in eV", "methods_and_checks": ["DFT, from structures that the learned potential PET-MAD proposed. Each semilocal functional has its own relaxations, and any other method is a single point on those of r²SCAN+rVV10. A film is a bulk cell, strained from its own composition's stress-free polar phase. The gap counts a defect's level. The nearest checks against measurements follow. The HSE06 gap, against a film of Hf0.5Zr0.5O2: 6% too high on 1 value (mark 10%). This met our marks."], "members": [{"member": "-3%", "r²SCAN+rVV10": 3.41, "r²SCAN": 3.4, "PBEsol": 3.01, "LDA": 3.01, "HSE06": 4.71}, {"member": "-2%", "r²SCAN+rVV10": 3.41, "r²SCAN": 3.4, "PBEsol": 3.02, "LDA": 3.03, "HSE06": 4.71}, {"member": "-1%", "r²SCAN+rVV10": 3.41, "r²SCAN": 3.39, "PBEsol": 3.02, "LDA": 3.04, "HSE06": 4.7}, {"member": "0%", "r²SCAN+rVV10": 3.38, "r²SCAN": 3.38, "PBEsol": 3.0, "LDA": 3.02, "HSE06": 4.67}, {"member": "1%", "r²SCAN+rVV10": 3.38, "r²SCAN": 3.4, "PBEsol": 3.0, "LDA": 3.01, "HSE06": 4.66}, {"member": "2%", "r²SCAN+rVV10": 3.42, "r²SCAN": 3.47, "PBEsol": 3.03, "LDA": 3.01, "HSE06": 4.71}, {"member": "3%", "note": "No value, as the polar phase distorted past our own limits for counting it as that phase, or changed its variant."}], "agreement": {"margin": 0.03, "all methods": {"on_each_member's_sign": {"agree": 6, "disagree": 0}, "on_each_pair's_order": {"agree": 0, "disagree": 0, "too_close_to_tell": 15}}, "r²SCAN against r²SCAN+rVV10": {"on_each_member's_sign": {"agree": 6, "disagree": 0}, "on_each_pair's_order": {"agree": 2, "disagree": 0, "too_close_to_tell": 13}, "mean_difference": 0.005, "mean_absolute_difference_as_percent_of_the_mean_size": 0.5, "mean_absolute_difference_in_changes_between_members_as_percent_of_their_mean_size": null}, "PBEsol against r²SCAN+rVV10": {"on_each_member's_sign": {"agree": 6, "disagree": 0}, "on_each_pair's_order": {"agree": 0, "disagree": 0, "too_close_to_tell": 15}, "mean_difference": -0.388, "mean_absolute_difference_as_percent_of_the_mean_size": 11.4, "mean_absolute_difference_in_changes_between_members_as_percent_of_their_mean_size": null}, "LDA against r²SCAN+rVV10": {"on_each_member's_sign": {"agree": 6, "disagree": 0}, "on_each_pair's_order": {"agree": 0, "disagree": 0, "too_close_to_tell": 15}, "mean_difference": -0.382, "mean_absolute_difference_as_percent_of_the_mean_size": 11.2, "mean_absolute_difference_in_changes_between_members_as_percent_of_their_mean_size": null}, "HSE06 against r²SCAN+rVV10": {"on_each_member's_sign": {"agree": 6, "disagree": 0}, "on_each_pair's_order": {"agree": 2, "disagree": 0, "too_close_to_tell": 13}, "mean_difference": 1.29, "mean_absolute_difference_as_percent_of_the_mean_size": 38.0, "mean_absolute_difference_in_changes_between_members_as_percent_of_their_mean_size": null}}}, {"quantity": "the barrier to uniform reversal by the tetragonal structure, in meV per formula unit", "methods_and_checks": ["DFT, from structures that the learned potential PET-MAD proposed. Each semilocal functional has its own relaxations, and any other method is a single point on those of r²SCAN+rVV10. A film is a bulk cell, strained from its own composition's stress-free polar phase. A barrier is its top over the starting state, so it leaves out the larger climb from any lower structure on the way. Barriers have no measured values. The nearest checks against measurements follow, for r²SCAN+rVV10. The steepest slope of a uniform reversal's energy against its polarisation, on the route where it's least, against the coercive fields along c of (111) HfO2 films with Ce, Y or Zr: 7.7 times as large on 5 values (mark 50%). This missed our marks. Films switch by nuclei and moving walls."], "members": [{"member": "-3%", "r²SCAN+rVV10": 99.2, "r²SCAN": 98.1, "PBEsol": 90.1, "LDA": 86.7, "HSE06": 89.5}, {"member": "-2%", "r²SCAN+rVV10": 94.5, "r²SCAN": 92.9, "PBEsol": 86.7, "LDA": 84.9, "HSE06": 86.1}, {"member": "-1%", "r²SCAN+rVV10": 90.2, "r²SCAN": 87.4, "PBEsol": 83.8, "LDA": 83.9, "HSE06": 83.0}, {"member": "0%", "r²SCAN+rVV10": 75.1, "r²SCAN": 68.4, "PBEsol": 66.6, "LDA": 74.2, "HSE06": 65.3}, {"member": "1%", "note": "No value, for a reason that its own record gives."}, {"member": "2%", "note": "No value, for a reason that its own record gives."}, {"member": "3%", "note": "No value, as the polar phase distorted past our own limits for counting it as that phase, or changed its variant."}], "agreement": {"margin": 2.0, "all methods": {"on_each_member's_sign": {"agree": 4, "disagree": 0}, "on_each_pair's_order": {"agree": 4, "disagree": 0, "too_close_to_tell": 2}}, "r²SCAN against r²SCAN+rVV10": {"on_each_member's_sign": {"agree": 4, "disagree": 0}, "on_each_pair's_order": {"agree": 6, "disagree": 0}, "mean_difference": -3.05, "mean_absolute_difference_as_percent_of_the_mean_size": 3.4, "mean_absolute_difference_in_changes_between_members_as_percent_of_their_mean_size": 23.5}, "PBEsol against r²SCAN+rVV10": {"on_each_member's_sign": {"agree": 4, "disagree": 0}, "on_each_pair's_order": {"agree": 6, "disagree": 0}, "mean_difference": -7.95, "mean_absolute_difference_as_percent_of_the_mean_size": 8.9, "mean_absolute_difference_in_changes_between_members_as_percent_of_their_mean_size": 11.5}, "LDA against r²SCAN+rVV10": {"on_each_member's_sign": {"agree": 4, "disagree": 0}, "on_each_pair's_order": {"agree": 4, "disagree": 0, "too_close_to_tell": 2}, "mean_difference": -7.32, "mean_absolute_difference_as_percent_of_the_mean_size": 8.2, "mean_absolute_difference_in_changes_between_members_as_percent_of_their_mean_size": 49.7}, "HSE06 against r²SCAN+rVV10": {"on_each_member's_sign": {"agree": 4, "disagree": 0}, "on_each_pair's_order": {"agree": 6, "disagree": 0}, "mean_difference": -8.78, "mean_absolute_difference_as_percent_of_the_mean_size": 9.8, "mean_absolute_difference_in_changes_between_members_as_percent_of_their_mean_size": 11.9}}}, {"quantity": "the barrier to uniform reversal across the cation planes, in meV per formula unit", "methods_and_checks": ["DFT, from structures that the learned potential PET-MAD proposed. Each semilocal functional has its own relaxations, and any other method is a single point on those of r²SCAN+rVV10. A film is a bulk cell, strained from its own composition's stress-free polar phase. A barrier is its top over the starting state, so it leaves out the larger climb from any lower structure on the way. Barriers have no measured values. The nearest checks against measurements follow, for r²SCAN+rVV10. The steepest slope of a uniform reversal's energy against its polarisation, on the route where it's least, against the coercive fields along c of (111) HfO2 films with Ce, Y or Zr: 7.7 times as large on 5 values (mark 50%). This missed our marks. Films switch by nuclei and moving walls."], "members": [{"member": "-3%", "r²SCAN+rVV10": 108.6, "r²SCAN": 118.9, "PBEsol": 107.7, "LDA": 106.7, "HSE06": 122.6}, {"member": "-2%", "r²SCAN+rVV10": 131.3, "r²SCAN": 143.6, "PBEsol": 130.1, "LDA": 127.6, "HSE06": 149.3}, {"member": "-1%", "r²SCAN+rVV10": 148.5, "r²SCAN": 160.7, "PBEsol": 148.4, "LDA": 144.5, "HSE06": 171.6}, {"member": "0%", "r²SCAN+rVV10": 155.2, "r²SCAN": 169.5, "PBEsol": 156.3, "LDA": 151.7, "HSE06": 183.6}, {"member": "1%", "r²SCAN+rVV10": 159.6, "r²SCAN": 178.1, "PBEsol": 160.4, "LDA": 151.6, "HSE06": 193.3}, {"member": "2%", "r²SCAN+rVV10": 166.6, "r²SCAN": 190.1, "PBEsol": 166.4, "LDA": 151.1, "HSE06": 205.8}, {"member": "3%", "note": "No value, as the polar phase distorted past our own limits for counting it as that phase, or changed its variant."}], "agreement": {"margin": 2.0, "all methods": {"on_each_member's_sign": {"agree": 6, "disagree": 0}, "on_each_pair's_order": {"agree": 12, "disagree": 0, "too_close_to_tell": 3}}, "r²SCAN against r²SCAN+rVV10": {"on_each_member's_sign": {"agree": 6, "disagree": 0}, "on_each_pair's_order": {"agree": 15, "disagree": 0}, "mean_difference": 15.2, "mean_absolute_difference_as_percent_of_the_mean_size": 10.5, "mean_absolute_difference_in_changes_between_members_as_percent_of_their_mean_size": 22.8}, "PBEsol against r²SCAN+rVV10": {"on_each_member's_sign": {"agree": 6, "disagree": 0}, "on_each_pair's_order": {"agree": 15, "disagree": 0}, "mean_difference": -0.0833, "mean_absolute_difference_as_percent_of_the_mean_size": 0.5, "mean_absolute_difference_in_changes_between_members_as_percent_of_their_mean_size": 4.4}, "LDA against r²SCAN+rVV10": {"on_each_member's_sign": {"agree": 6, "disagree": 0}, "on_each_pair's_order": {"agree": 12, "disagree": 0, "too_close_to_tell": 3}, "mean_difference": -6.1, "mean_absolute_difference_as_percent_of_the_mean_size": 4.2, "mean_absolute_difference_in_changes_between_members_as_percent_of_their_mean_size": 21.4}, "HSE06 against r²SCAN+rVV10": {"on_each_member's_sign": {"agree": 6, "disagree": 0}, "on_each_pair's_order": {"agree": 15, "disagree": 0}, "mean_difference": 26.1, "mean_absolute_difference_as_percent_of_the_mean_size": 18.0, "mean_absolute_difference_in_changes_between_members_as_percent_of_their_mean_size": 46.8}}}, {"quantity": "the barrier on the lowest free path found, in meV per formula unit", "methods_and_checks": ["DFT, from structures that the learned potential PET-MAD proposed. Each semilocal functional has its own relaxations, and any other method is a single point on those of r²SCAN+rVV10. A film is a bulk cell, strained from its own composition's stress-free polar phase. A barrier is its top over the starting state, so it leaves out the larger climb from any lower structure on the way. On a free path the rows of atoms needn't reverse in step, so its barrier depends on the cell's size. The main method is r²SCAN+rVV10. The other methods have only the saddle that is highest in the main one. Barriers have no measured values. The nearest checks against measurements follow, for r²SCAN+rVV10. The steepest slope of a uniform reversal's energy against its polarisation, on the route where it's least, against the coercive fields along c of (111) HfO2 films with Ce, Y or Zr: 7.7 times as large on 5 values (mark 50%). This missed our marks. Films switch by nuclei and moving walls."], "members": [{"member": "-3%", "note": "Its own record lists a doubt. In PET-MAD the free path passes through a structure 62 meV per formula unit below both polar states. The barrier that is given counts from the start, and the climb out of that structure is larger.", "r²SCAN+rVV10": 27.7, "r²SCAN": 27.4, "PBEsol": 25.2, "LDA": 28.4, "HSE06": 29.3}, {"member": "-2%", "note": "Its own record lists a doubt. In PET-MAD the free path passes through a structure 58 meV per formula unit below both polar states. The barrier that is given counts from the start, and the climb out of that structure is larger.", "r²SCAN+rVV10": 31.9, "r²SCAN": 31.8, "PBEsol": 29.0, "LDA": 31.9, "HSE06": 33.9}, {"member": "-1%", "r²SCAN+rVV10": 33.2, "r²SCAN": 33.1, "PBEsol": 30.1, "LDA": 32.9, "HSE06": 35.1}, {"member": "0%", "r²SCAN+rVV10": 36.0, "r²SCAN": 36.8, "PBEsol": 32.4, "LDA": 34.4}, {"member": "1%", "note": "Its own record lists a doubt. In PET-MAD the free path passes through a structure 50 meV per formula unit below both polar states. The barrier that is given counts from the start, and the climb out of that structure is larger. On the free path HSE06 has only a point at the r²SCAN+rVV10 top, and is much lower there. Its own top may lie elsewhere on that path and be higher. The free path's top lies at 0.38 eV a cell in PET-MAD and 0.72 in r²SCAN+rVV10, where an atom has moved 0.09 Å from the path. So the search is a poor guide here, and it wasn't tested that this saddle still joins the two states.", "r²SCAN+rVV10": 22.3, "r²SCAN": 7.0, "PBEsol": 12.7, "LDA": 26.8, "HSE06": 5.6}, {"member": "2%", "note": "Its rows are in step at its top. Its own record lists a doubt. In PET-MAD the free path passes through a structure 82 meV per formula unit below both polar states. The barrier that is given counts from the start, and the climb out of that structure is larger. On the free path HSE06 has only a point at the r²SCAN+rVV10 top, and is much lower there. Its own top may lie elsewhere on that path and be higher.", "r²SCAN+rVV10": 7.6, "r²SCAN": 3.3, "PBEsol": 5.5, "LDA": 10.8, "HSE06": 3.0}, {"member": "3%", "note": "No value, as the polar phase distorted past our own limits for counting it as that phase, or changed its variant."}]}, {"quantity": "the polarisation that reverses by the tetragonal structure, in μC/cm²", "methods_and_checks": ["DFT, from structures that the learned potential PET-MAD proposed. Each semilocal functional has its own relaxations, and any other method is a single point on those of r²SCAN+rVV10. A film is a bulk cell, strained from its own composition's stress-free polar phase. The nearest checks against measurements follow, for r²SCAN+rVV10. The polarisation by the tetragonal route, against spontaneous ones inferred from Y-doped HfO2 films: 12% off on 3 values (mark 20%). This met our marks. That polarisation, against √3 times the remanent one of (111) HfO2 films with Ce, Y or Zr: 2.1 times as large on 5 values (mark 20%); the changes are 46% off; 2 of 2 go the right way. This missed our marks. A remanent value counts only the part of a film that is polar and switches."], "members": [{"member": "-3%", "r²SCAN+rVV10": 65.2, "r²SCAN": 63.3, "PBEsol": 65.1, "LDA": 66.6}, {"member": "-2%", "r²SCAN+rVV10": 61.6, "r²SCAN": 59.5, "PBEsol": 61.6, "LDA": 63.6}, {"member": "-1%", "r²SCAN+rVV10": 58.0, "r²SCAN": 55.6, "PBEsol": 58.2, "LDA": 60.6}, {"member": "0%", "r²SCAN+rVV10": 54.0, "r²SCAN": 51.4, "PBEsol": 54.6, "LDA": 57.6}, {"member": "1%", "r²SCAN+rVV10": 49.4, "r²SCAN": 46.1, "PBEsol": 50.1, "LDA": 54.1}, {"member": "2%", "r²SCAN+rVV10": 43.7, "r²SCAN": 40.1, "PBEsol": 44.6, "LDA": 49.5}, {"member": "3%", "note": "No value, as the polar phase distorted past our own limits for counting it as that phase, or changed its variant."}], "agreement": {"margin": 0.3, "all methods": {"on_each_member's_sign": {"agree": 6, "disagree": 0}, "on_each_pair's_order": {"agree": 15, "disagree": 0}}, "r²SCAN against r²SCAN+rVV10": {"on_each_member's_sign": {"agree": 6, "disagree": 0}, "on_each_pair's_order": {"agree": 15, "disagree": 0}, "mean_difference": -2.65, "mean_absolute_difference_as_percent_of_the_mean_size": 4.8, "mean_absolute_difference_in_changes_between_members_as_percent_of_their_mean_size": 8.3}, "PBEsol against r²SCAN+rVV10": {"on_each_member's_sign": {"agree": 6, "disagree": 0}, "on_each_pair's_order": {"agree": 15, "disagree": 0}, "mean_difference": 0.383, "mean_absolute_difference_as_percent_of_the_mean_size": 0.8, "mean_absolute_difference_in_changes_between_members_as_percent_of_their_mean_size": 5.1}, "LDA against r²SCAN+rVV10": {"on_each_member's_sign": {"agree": 6, "disagree": 0}, "on_each_pair's_order": {"agree": 15, "disagree": 0}, "mean_difference": 3.35, "mean_absolute_difference_as_percent_of_the_mean_size": 6.1, "mean_absolute_difference_in_changes_between_members_as_percent_of_their_mean_size": 21.0}}}, {"quantity": "the polarisation that reverses across the cation planes, in μC/cm²", "methods_and_checks": ["DFT, from structures that the learned potential PET-MAD proposed. Each semilocal functional has its own relaxations, and any other method is a single point on those of r²SCAN+rVV10. A film is a bulk cell, strained from its own composition's stress-free polar phase. The nearest checks against measurements follow, for r²SCAN+rVV10. The polarisation by the tetragonal route, against spontaneous ones inferred from Y-doped HfO2 films: 12% off on 3 values (mark 20%). This met our marks. That polarisation, against √3 times the remanent one of (111) HfO2 films with Ce, Y or Zr: 2.1 times as large on 5 values (mark 20%); the changes are 46% off; 2 of 2 go the right way. This missed our marks. A remanent value counts only the part of a film that is polar and switches."], "members": [{"member": "-3%", "r²SCAN+rVV10": 65.3, "r²SCAN": 66.5, "PBEsol": 65.5, "LDA": 66.3}, {"member": "-2%", "r²SCAN+rVV10": 66.3, "r²SCAN": 67.6, "PBEsol": 66.3, "LDA": 66.6}, {"member": "-1%", "r²SCAN+rVV10": 67.4, "r²SCAN": 68.9, "PBEsol": 67.1, "LDA": 67.0}, {"member": "0%", "r²SCAN+rVV10": 68.8, "r²SCAN": 70.8, "PBEsol": 68.4, "LDA": 67.5}, {"member": "1%", "r²SCAN+rVV10": 71.3, "r²SCAN": 73.7, "PBEsol": 70.6, "LDA": 68.6}, {"member": "2%", "r²SCAN+rVV10": 74.5, "r²SCAN": 77.4, "PBEsol": 73.7, "LDA": 70.9}, {"member": "3%", "note": "No value, as the polar phase distorted past our own limits for counting it as that phase, or changed its variant."}], "agreement": {"margin": 0.3, "all methods": {"on_each_member's_sign": {"agree": 6, "disagree": 0}, "on_each_pair's_order": {"agree": 14, "disagree": 0, "too_close_to_tell": 1}}, "r²SCAN against r²SCAN+rVV10": {"on_each_member's_sign": {"agree": 6, "disagree": 0}, "on_each_pair's_order": {"agree": 15, "disagree": 0}, "mean_difference": 1.88, "mean_absolute_difference_as_percent_of_the_mean_size": 2.7, "mean_absolute_difference_in_changes_between_members_as_percent_of_their_mean_size": 19.7}, "PBEsol against r²SCAN+rVV10": {"on_each_member's_sign": {"agree": 6, "disagree": 0}, "on_each_pair's_order": {"agree": 15, "disagree": 0}, "mean_difference": -0.333, "mean_absolute_difference_as_percent_of_the_mean_size": 0.6, "mean_absolute_difference_in_changes_between_members_as_percent_of_their_mean_size": 11.5}, "LDA against r²SCAN+rVV10": {"on_each_member's_sign": {"agree": 6, "disagree": 0}, "on_each_pair's_order": {"agree": 14, "disagree": 0, "too_close_to_tell": 1}, "mean_difference": -1.12, "mean_absolute_difference_as_percent_of_the_mean_size": 2.2, "mean_absolute_difference_in_changes_between_members_as_percent_of_their_mean_size": 52.7}}}]}